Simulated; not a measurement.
{"formula": "BeCr2O4", "space_group": "Pnma", "property": "lattice thermal conductivity", "of": {"temperature_K": 300}, "method": {"name": "the phonons' Boltzmann equation with three-phonon, four-phonon and isotope scattering but none by spins, and wave-like tunnelling between branches, on forces from r²SCAN+U", "program": "The DFT code, phono3py 4.13 and FourPhonon 1.3, with our own scripts for the force constants", "known_error": "In our test of r²SCAN near 300 K on 44 crystals that are bonded in three dimensions, it lay typically 13% above single crystals' measured values and 50% above polycrystals', and one in ten was off by a factor of 2. None of those was a metal or a magnet, or held hydrogen."}, "notes": ["The conductivity is a mean over directions, for the perfect lattice as it is at 0 K, whether or not that survives to this temperature.", "The force constants were fitted to the forces in 50 randomly displaced supercells, with Born charges found by perturbation theory with PBEsol+U, on the crystal as relaxed in that, with a U of 2.8 eV on Cr.", "The strongest bonds set the cubic forces' share, which says little of a loosely held atom.", "The carriers' medians are weighted by the heat that each mode carries, and that of the free path needn't be the product of the other two. These medians follow whichever modes still carry the heat, so more scattering can raise them.", "Branches are counted from the lowest at each wavevector.", "The phonons' mesh has 189 wavevectors, and a listed mode's share of the heat is that of all its equivalent wavevectors together. The modes nearest Γ also stand for the longer waves that the mesh misses, so their shares, and those of the lowest frequencies, depend on the mesh.", "Tunnelling between branches is in the conductivity, and is left out of the shares of the heat and of the medians.", "The grains' walls are taken to scatter every phonon. The values by axis within one grain include tunnelling.", "The crystal is taken as perfectly ordered, and any mixing of its elements on one kind of site, as in a solid solution, would usually lower the conductivity, and greatly if their masses differ widely.", "An element's sites are numbered in the order in which the structure lists them.", "The heat capacity and the diffusivity too are the vibrations' alone.", "Wavevectors q are in the reciprocal axes of the conventional cell.", "The remaining notes are on the crystal's structure and ground state.", "In our tests on oxides, the gap in r²SCAN with a U missed measured ones by 0.5 eV on average, and was about as often too wide as too narrow.", "r²SCAN+U can choose the wrong magnetic order, or give one to a crystal that really has none."], "structure": {"cell": {"a": 9.821, "b": 5.668, "c": 4.559}, "sites": [["Be", "4c", 0.0927, 0.25, 0.4303], ["Cr", "4a", 0, 0, 0], ["Cr", "4c", 0.2689, 0.25, 0.9968], ["O", "4c", 0.0928, 0.25, 0.7751], ["O", "4c", 0.4392, 0.25, 0.2278], ["O", "8d", 0.1631, 0.0231, 0.2593]], "relaxed_in": "r²SCAN+U (U = 1 eV on Cr)", "starting_structure": "a calculated one from the Materials Project"}, "values": {"conductivity_W_per_m_K": 48, "conductivity_by_axis_W_per_m_K": {"a": 40, "b": 49, "c": 53}, "isotopically_pure_conductivity_W_per_m_K": 48, "conductivity_in_100_nm_grains_W_per_m_K": 20, "conductivity_by_axis_within_one_100_nm_grain_W_per_m_K": {"a": 16, "b": 23, "c": 21}, "frequency_below_which_heat_is_carried_in_100_nm_grains_cm-1": {"50%": 157, "90%": 288}, "percent_of_heat_by_the_lowest_three_branches_in_100_nm_grains": 53, "lattice_thermal_diffusivity_mm2_per_s": 16, "isochoric_heat_capacity_MJ_per_m3_K": 2.96, "heat_carriers": {"median_free_path_nm": 140, "median_speed_km_per_s": 5.0, "median_lifetime_ps": 26, "percent_of_heat_capacity_that_carries_half_the_heat": 0.92}, "frequency_below_which_heat_is_carried_cm-1": {"50%": 108, "90%": 226}, "percent_of_heat_by_frequency_cm-1": {"0 to 50": 6, "50 to 100": 37, "100 to 150": 28, "150 to 200": 15, "200 to 250": 6, "250 to 300": 3, "over 300": 4}, "percent_of_heat_by_branch": {"1": 29, "2": 25, "3": 19, "4": 6, "5": 6, "6": 1, "7 to 84": 13}, "modes_that_carry_the_most_heat": [{"branch": 1, "at": "q = (0, 1/7, 1/9)", "equivalent_wavevectors": 4, "frequency_cm-1": 59, "speed_km_per_s": 5.0, "lifetime_ps": 200, "percent_of_heat": 5.2}, {"branch": 3, "at": "q = (0, 0, 1/9)", "equivalent_wavevectors": 2, "frequency_cm-1": 77, "speed_km_per_s": 9.3, "lifetime_ps": 110, "percent_of_heat": 5.0}, {"branch": 2, "at": "q = (1/3, 0, 1/9)", "equivalent_wavevectors": 4, "frequency_cm-1": 74, "speed_km_per_s": 5.1, "lifetime_ps": 120, "percent_of_heat": 4.1}, {"branch": 2, "at": "q = (1/3, 1/7, 1/9)", "equivalent_wavevectors": 8, "frequency_cm-1": 85, "speed_km_per_s": 5.0, "lifetime_ps": 57, "percent_of_heat": 3.1}, {"branch": 3, "at": "q = (1/3, 0, 0)", "equivalent_wavevectors": 2, "frequency_cm-1": 101, "speed_km_per_s": 8.6, "lifetime_ps": 37, "percent_of_heat": 2.4}, {"branch": 1, "at": "q = (0, 1/7, 0)", "equivalent_wavevectors": 2, "frequency_cm-1": 42, "speed_km_per_s": 5.0, "lifetime_ps": 160, "percent_of_heat": 2.4}, {"branch": 3, "at": "q = (0, 1/7, 0)", "equivalent_wavevectors": 2, "frequency_cm-1": 74, "speed_km_per_s": 8.7, "lifetime_ps": 54, "percent_of_heat": 2.4}, {"branch": 1, "at": "q = (1/3, 1/7, 0)", "equivalent_wavevectors": 4, "frequency_cm-1": 68, "speed_km_per_s": 4.8, "lifetime_ps": 70, "percent_of_heat": 2.1}], "heat_capacity_weighted_anharmonic_linewidth_percent_of_frequency": 0.41, "cubic_forces_at_classical_thermal_displacements_percent_of_harmonic": 13, "four_phonon_percent_of_heat_carrying_phonons_scattering": 2, "tunnelling_percent_of_conductivity": 1}, "ground_state": {"method": "r²SCAN+U", "program": "dft", "energy_above_hull_meV_per_atom": 0, "magnetic_order": "antiferromagnetic"}, "notes_on_the_results": {"notes": ["The forces are those of the antiferromagnetic state that was calculated, at 0 K. Its spins then have less symmetry than the crystal, so the fit averages the force constants over their domains, and misses the harmonic forces by 0.7%. Heat that the spins carry is left out, and so is their scattering of phonons. That scattering would lower the lattice's part, above all where the spins are disordered. In our test at 300 K, MnF₂, MnO and MnTe, and NiO and Fe₂O₃ with a U, came out at 0.7 to 1.4 times their measured conductivities, but Cr₂O₃ at 3.4 times.", "The conductivity would be 2% higher without four-phonon scattering, and unchanged in the relaxation-time approximation.", "Our own correction for the longest sound waves, which phono3py's mesh samples poorly, gives 16% of the conductivity.", "By the fitted force constants, the lowest optical mode at Γ is 149 cm⁻¹, moving the atoms mostly along b, with 62% of its kinetic energy on Cr (59% on Cr1) and 34% on O (15% on O2 and 10% on O1); and the lowest mode of the waves that double the cell, at q = (1/2, 0, 0), is 83 cm⁻¹, moving the atoms mostly along b, with 60% of its kinetic energy on Cr (32% on Cr1 and 28% on Cr2) and 35% on O (17% on O3). A mode can be low because its atoms are heavy, so these shares needn't show which atom is held most loosely.", "A separate calculation of its harmonic spectrum, by frozen waves, found no imaginary mode at its own wavevectors."]}, "run_times": {"this_property": ["Drawing of randomly displaced supercells: 3 s on 4 vCPUs (AMD EPYC).", "r²SCAN+U single point, 54 runs (spin-polarised): from 23 s (140 atoms, 2 k-points) to 75 s (140 atoms, 6 k-points) on 16 vCPUs, summing to 34 min.", "PBEsol+U single point (28 atoms, 40 k-points, spin-polarised): 28 s on 4 vCPUs (AMD EPYC).", "PBEsol+U single point (28 atoms, 150 k-points, spin-polarised): 28 s on 16 vCPUs (AMD EPYC).", "PBEsol+U relaxation (28 atoms, 40 k-points, spin-polarised, 5 steps): 17 s on 16 vCPUs (AMD EPYC).", "PBEsol+U single point with band energies, 2 runs (28 atoms, 150 k-points, spin-polarised): 30 s (bands at 26 k-points) and 58 s (bands at 108 k-points) on 16 vCPUs (AMD EPYC).", "PBEsol+U DFPT permittivity and Born charges with their ground state (28 atoms, 72 k-points, further k-points of its own for the field's response, spin-polarised): 70 s on 16 vCPUs (AMD EPYC).", "phono3py and FourPhonon, phonon Boltzmann transport with three-phonon scattering and randomly sampled four-phonon processes, after a fit of force constants to given forces (28 atoms, 189 three-phonon q-points): 4.9 min on 16 vCPUs (AMD EPYC).", "Together these used 11 vCPU-hours."]}}